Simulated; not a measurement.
{"material": "amorphous SiO₂/largely crystalline HfO₂ with an oxide layer of 50% Mg and 50% Th", "family": "dipole layers between amorphous silica and largely crystalline hafnia", "design": {"dopant": "Th", "codopant": "Mg", "share": 50}, "added_cations_1e14_per_cm2": {"Mg": 3.63, "Th": 3.63}, "method": "Learned potentials made this structure. NEP89 quenched the two films, and PET-MAD relaxed them, and then, with every mass set to 25 u, melted the middle of the stack at 5000 K, held it at 3200 K for 4.5 ps, cooled it to 1400 K in 9 ps and then to 100 K, and relaxed it. r²SCAN at 500 eV (PAW, Γ point, dipole correction) then relaxed it for up to 12 steps, towards 0.12 eV/Å. Atoms tagged 0 stayed where the potentials put them, and those tagged 2 moved as one body. The undoped stacks' and crystalline oxides' values were calculated beforehand in the DFT code, with the same PAW files. A threshold shift is the vacuum step of a blank, which is the same stack with a layer of HfO₂, less this stack's.", "check_against_measurements": "This method missed its check: for six elements, differences between mean shifts were 0.32 V off, where 0.25 was allowed and predicting no change gives 0.44. That supports a large change's direction, and not its size. The other quantities are unchecked. No measured shift was compared for Th.", "limits": "There is no silicon channel, gate metal or fixed charge, and the layer was put at the interface by hand. The potentials have no explicit long-range electrostatics. PET-MAD's energies favour large dipoles more than r²SCAN's do, so it probably exaggerates differences between layers. The slab's free faces can set its gap. The melt's height is fixed by an assumed volume for each oxide, which the added thickness mostly repeats.", "note": "This is one small glass. Its step scatters from glass to glass by 0.6 to 1.2 V, depending on the layer, so only the mean of many is a prediction. A state's shares are as the DFT code divides it among the atoms, and another division would give other shares.", "zero_of_the_shifts": "The blank only adds HfO₂ to HfO₂, which should shift nothing, yet its vacuum step lies 0.26 ± 0.05 V from that of the stack with no layer, for an unknown cause. So the zero of these shifts is unsure by about that much, and those from the blank were mostly more negative than the measured ones.", "threshold_shift_of_all_cells_V": {"mean": -0.279, "standard_error": 0.066, "cells": 128, "mean_from_the_stack_with_no_layer": -0.014}, "r2SCAN": {"vacuum_step_hafnia_less_silica_eV": -1.564, "slab_gap_eV": 4.125, "highest_filled_state_shares": {"O": 0.94, "Si": 0.02, "Hf": 0.01, "Mg": 0.01, "Th": 0.03}, "lowest_empty_state_shares": {"O": 0.39, "Si": 0.0, "Hf": 0.61, "Mg": 0.0, "Th": 0.0}, "threshold_shift_V": 0.195, "largest_force_left_eV_per_angstrom": 0.114, "dopants": {"Mg": {"effective_coordination_number": 4.19, "oxygen_bond_angstrom": 2.003, "share_of_its_oxygens_on_Si": 0.67, "share_of_its_oxygens_on_Hf": 0.39}, "Th": {"effective_coordination_number": 5.65, "oxygen_bond_angstrom": 2.338, "share_of_its_oxygens_on_Si": 0.58, "share_of_its_oxygens_on_Hf": 0.32}}, "Si_O_Si_bridges": 39, "oxygens_on_one_Si": 18, "O_O_bonds": 0}, "structure_from_the_learned_potentials": {"cell_angstrom": [10.5, 10.5, 29.0], "elements": "O O Si O O O O Si Si O O Si O O O Si O O Si Si Si O O Si O O O Si O O Si Si O O O O O Si Si O O O Si Si O O Si O O Si O O O O O O O O O Si O Si Si O O O O Si Si O O Si Hf O O O Hf Hf O O O Hf O Hf O Hf Hf O O Hf Hf O O O O Hf O O O O Hf Hf O Hf Hf O O O O O O O O O Hf Hf Hf Hf O O O O O Hf O O Hf O O O O Hf O O O Hf Hf O O O Hf O O O Mg O Th O Th O O Mg O O Th Th O O O Mg Mg O O O", "tags": "10001011101011000110110111110011001110110101000100010101111001010000100011221212111121222222212221121212211211221112122212211111111212221122122111111111111111111111", "positions_angstrom": [[9.368, 4.176, 11.715], [0.514, 7.755, 8.066], [7.578, 5.099, 6.104], [5.448, 2.96, 7.458], [10.063, 9.691, 10.893], [6.96, 9.418, 5.887], [1.058, 6.05, 16.363], [8.487, 2.855, 11.535], [3.301, 0.128, 9.606], [1.35, 4.02, 5.52], [6.192, 0.37, 14.131], [0.034, 3.964, 6.504], [2.42, 0.5, 10.874], [3.13, 5.686, 12.146], [3.249, 5.728, 5.75], [6.077, 6.374, 8.358], [7.47, 6.648, 5.53], [9.747, 6.134, 9.807], [9.218, 0.344, 10.211], [3.808, 7.034, 6.514], [5.661, 3.045, 10.936], [7.257, 3.321, 10.58], [5.039, 7.69, 5.686], [7.444, 6.069, 13.511], [0.655, 6.064, 11.919], [7.618, 0.102, 10.505], [4.77, 9.817, 9.775], [2.138, 0.001, 15.373], [6.71, 7.757, 7.791], [0.316, 5.029, 7.696], [6.112, 0.246, 9.757], [3.421, 7.074, 12.95], [4.504, 6.445, 7.888], [2.979, 3.756, 7.591], [9.653, 1.788, 10.953], [3.927, 7.012, 14.515], [8.798, 6.568, 12.518], [4.164, 3.02, 8.415], [9.66, 5.717, 11.392], [7.37, 9.349, 16.343], [4.05, 3.232, 5.267], [1.88, 6.02, 9.642], [5.555, 2.891, 5.852], [10.081, 6.826, 16.392], [9.461, 0.794, 8.698], [3.743, 1.508, 8.824], [9.966, 0.881, 7.169], [6.877, 8.539, 11.802], [0.534, 10.145, 6.856], [2.902, 4.169, 6.0], [2.411, 9.718, 8.596], [6.067, 6.584, 9.96], [6.595, 4.036, 5.34], [5.574, 1.44, 10.699], [0.008, 2.388, 6.892], [7.025, 7.214, 14.548], [1.765, 9.149, 16.298], [1.701, 3.742, 11.019], [10.221, 7.843, 17.699], [0.559, 6.25, 8.707], [9.084, 4.483, 5.939], [5.959, 7.293, 11.45], [1.488, 8.949, 7.51], [4.693, 3.737, 9.803], [8.576, 0.774, 6.359], [6.12, 1.372, 5.677], [6.996, 5.216, 7.64], [7.029, 0.372, 6.613], [1.927, 5.289, 11.14], [2.605, 8.134, 6.624], [6.599, 0.377, 8.238], [6.583, 7.89, 6.167], [1.803, 1.966, 18.102], [2.946, 9.017, 20.053], [6.536, 5.543, 23.724], [1.617, 0.295, 21.918], [4.316, 3.931, 19.616], [2.728, 9.042, 22.2], [8.587, 3.702, 18.054], [9.394, 3.793, 21.72], [3.659, 10.188, 14.953], [1.768, 5.35, 18.217], [6.297, 5.964, 12.368], [9.81, 3.713, 19.624], [4.093, 2.045, 23.689], [1.588, 9.079, 18.356], [0.141, 0.291, 23.306], [4.147, 0.295, 21.724], [9.342, 2.044, 23.68], [2.731, 2.044, 22.209], [7.978, 5.542, 22.197], [9.34, 5.547, 23.676], [6.537, 9.038, 23.725], [3.322, 2.072, 19.972], [1.284, 2.043, 23.733], [5.392, 0.289, 23.31], [4.144, 3.792, 21.725], [0.222, 8.992, 19.861], [0.347, 0.283, 17.919], [6.863, 3.79, 21.918], [4.266, 7.431, 19.384], [5.391, 7.29, 23.303], [7.632, 7.274, 18.419], [5.392, 3.791, 23.31], [7.979, 2.042, 22.202], [8.237, 5.419, 20.014], [3.001, 5.532, 20.033], [1.614, 3.793, 21.919], [5.142, 8.304, 17.52], [5.488, 9.004, 19.918], [9.391, 7.291, 21.713], [6.864, 0.291, 21.915], [0.456, 1.972, 19.812], [3.119, 3.776, 18.001], [7.239, 2.124, 18.022], [0.139, 3.792, 23.308], [6.861, 9.195, 18.354], [2.728, 5.544, 22.203], [1.283, 5.545, 23.727], [9.395, 0.296, 21.718], [10.144, 7.773, 15.074], [4.142, 7.29, 21.719], [6.536, 2.039, 23.729], [4.28, 0.179, 19.646], [8.328, 0.305, 18.094], [8.336, 2.034, 19.998], [9.663, 0.319, 19.642], [5.332, 5.755, 18.974], [0.887, 10.388, 14.284], [2.63, 7.272, 18.133], [2.901, 0.186, 18.236], [0.139, 7.292, 23.3], [8.22, 9.124, 20.054], [1.61, 7.293, 21.908], [4.094, 9.04, 23.675], [7.978, 9.041, 22.195], [7.155, 5.264, 18.216], [6.153, 3.397, 19.173], [6.862, 7.292, 21.908], [1.285, 9.039, 23.725], [9.358, 7.345, 19.583], [9.343, 9.043, 23.67], [4.092, 5.545, 23.68], [8.866, 5.797, 16.614], [7.302, 10.281, 12.589], [7.923, 2.036, 12.798], [6.33, 2.54, 14.34], [5.786, 0.68, 18.391], [10.449, 8.636, 12.883], [8.846, 9.87, 13.73], [1.887, 1.434, 16.141], [8.528, 4.0, 15.945], [6.568, 3.751, 16.639], [7.724, 4.592, 14.166], [9.332, 10.386, 15.858], [5.489, 8.783, 15.166], [5.326, 3.263, 12.491], [8.223, 1.926, 15.911], [0.23, 5.675, 19.496], [2.101, 7.466, 15.319], [1.269, 1.959, 11.132], [0.622, 3.657, 17.965], [2.036, 7.896, 13.262], [4.469, 7.813, 11.971]]}, "structure_after_r2SCAN": {"cell_angstrom": [10.5, 10.5, 29.0], "elements": "O O Si O O O O Si Si O O Si O O O Si O O Si Si Si O O Si O O O Si O O Si Si O O O O O Si Si O O O Si Si O O Si O O Si O O O O O O O O O Si O Si Si O O O O Si Si O O Si Hf O O O Hf Hf O O O Hf O Hf O Hf Hf O O Hf Hf O O O O Hf O O O O Hf Hf O Hf Hf O O O O O O O O O Hf Hf Hf Hf O O O O O Hf O O Hf O O O O Hf O O O Hf Hf O O O Hf O O O Mg O Th O Th O O Mg O O Th Th O O O Mg Mg O O O", "tags": "10001011101011000110110111110011001110110101000100010101111001010000100011221212111121222222212221121212211211221112122212211111111212221122122111111111111111111111", "positions_angstrom": [[9.434, 4.086, 11.6], [0.514, 7.755, 8.066], [7.578, 5.099, 6.104], [5.448, 2.96, 7.458], [10.148, 9.546, 10.651], [6.96, 9.418, 5.887], [1.226, 6.119, 15.956], [8.518, 2.789, 11.443], [3.321, 0.114, 9.598], [1.35, 4.02, 5.52], [6.306, 0.414, 14.068], [0.034, 3.964, 6.504], [2.482, 0.433, 10.904], [3.121, 5.443, 12.142], [3.249, 5.728, 5.75], [6.077, 6.374, 8.358], [7.47, 6.648, 5.53], [9.751, 6.139, 9.765], [9.241, 0.236, 10.161], [3.808, 7.034, 6.514], [5.719, 3.028, 10.875], [7.309, 3.287, 10.472], [5.039, 7.69, 5.686], [7.534, 5.991, 13.38], [0.678, 5.939, 11.871], [7.64, -0.081, 10.46], [4.782, 9.794, 9.758], [2.318, 0.002, 14.939], [6.71, 7.757, 7.791], [0.316, 5.029, 7.696], [6.13, 0.199, 9.743], [3.47, 6.87, 12.844], [4.504, 6.445, 7.888], [2.979, 3.756, 7.591], [9.664, 1.648, 10.967], [4.18, 6.875, 14.316], [8.794, 6.534, 12.349], [4.164, 3.02, 8.415], [9.688, 5.64, 11.312], [7.606, 9.332, 16.002], [4.05, 3.232, 5.267], [1.885, 5.984, 9.632], [5.555, 2.891, 5.852], [10.253, 6.878, 16.032], [9.461, 0.794, 8.698], [3.743, 1.508, 8.824], [9.966, 0.881, 7.169], [6.587, 8.578, 12.117], [0.534, 10.145, 6.856], [2.902, 4.169, 6.0], [2.411, 9.718, 8.596], [6.174, 6.636, 9.953], [6.595, 4.036, 5.34], [5.653, 1.411, 10.685], [0.008, 2.388, 6.892], [7.218, 7.023, 14.54], [1.761, 9.249, 15.905], [1.682, 3.613, 10.882], [10.439, 7.887, 17.344], [0.559, 6.25, 8.707], [9.084, 4.483, 5.939], [5.898, 7.276, 11.441], [1.488, 8.949, 7.51], [4.724, 3.736, 9.784], [8.576, 0.774, 6.359], [6.12, 1.372, 5.677], [6.996, 5.216, 7.64], [7.029, 0.372, 6.613], [1.936, 5.148, 11.08], [2.605, 8.134, 6.624], [6.599, 0.377, 8.238], [6.583, 7.89, 6.167], [2.094, 2.002, 17.678], [3.216, 9.025, 19.62], [6.855, 5.58, 23.314], [1.936, 0.332, 21.508], [4.586, 3.979, 19.193], [3.047, 9.079, 21.79], [8.87, 3.708, 17.693], [9.712, 3.831, 21.31], [3.769, 9.94, 14.558], [2.031, 5.382, 17.771], [6.284, 5.959, 12.344], [10.121, 3.768, 19.219], [4.412, 2.082, 23.278], [1.82, 9.136, 17.963], [0.46, 0.329, 22.895], [4.466, 0.333, 21.314], [9.661, 2.082, 23.27], [3.05, 2.082, 21.799], [8.297, 5.58, 21.786], [9.66, 5.585, 23.266], [6.856, 9.075, 23.315], [3.597, 2.102, 19.548], [1.604, 2.08, 23.322], [5.711, 0.327, 22.899], [4.463, 3.829, 21.315], [0.503, 9.045, 19.479], [0.627, 0.372, 17.545], [7.182, 3.828, 21.507], [4.542, 7.48, 18.899], [5.71, 7.327, 22.892], [7.873, 7.304, 18.068], [5.71, 3.828, 22.9], [8.298, 2.079, 21.792], [8.548, 5.452, 19.622], [3.259, 5.588, 19.582], [1.933, 3.83, 21.509], [5.371, 8.326, 17.165], [5.753, 9.033, 19.536], [9.71, 7.329, 21.303], [7.183, 0.329, 21.505], [0.753, 2.038, 19.416], [3.408, 3.813, 17.555], [7.527, 2.132, 17.72], [0.458, 3.83, 22.898], [7.128, 9.216, 17.989], [3.047, 5.582, 21.792], [1.602, 5.583, 23.316], [9.714, 0.334, 21.307], [10.095, 7.889, 14.788], [4.461, 7.328, 21.308], [6.855, 2.076, 23.318], [4.542, 0.203, 19.229], [8.597, 0.303, 17.744], [8.627, 2.059, 19.619], [9.96, 0.365, 19.253], [5.592, 5.777, 18.567], [1.089, 10.486, 13.826], [2.888, 7.33, 17.567], [3.173, 0.202, 17.808], [0.458, 7.33, 22.89], [8.505, 9.154, 19.668], [1.929, 7.33, 21.498], [4.413, 9.078, 23.265], [8.297, 9.079, 21.784], [7.42, 5.285, 17.832], [6.427, 3.421, 18.85], [7.181, 7.329, 21.497], [1.604, 9.077, 23.315], [9.613, 7.372, 19.19], [9.662, 9.081, 23.26], [4.411, 5.583, 23.27], [9.104, 5.783, 16.307], [7.37, 10.404, 12.5], [7.896, 1.993, 12.68], [6.362, 2.598, 14.265], [6.05, 0.708, 18.002], [10.655, 8.582, 12.645], [9.022, 9.898, 13.389], [2.235, 1.462, 15.702], [8.804, 3.968, 15.623], [6.784, 3.825, 16.362], [7.882, 4.491, 13.908], [9.51, 10.367, 15.499], [5.76, 8.74, 14.744], [5.377, 3.296, 12.41], [8.409, 1.943, 15.655], [0.525, 5.713, 19.066], [2.54, 7.521, 15.283], [1.274, 1.836, 11.22], [0.904, 3.687, 17.521], [2.129, 7.706, 13.247], [4.311, 7.605, 11.675]]}, "run_times": ["melt and quench of 2 cells with the learned potential PET-MAD, 64 runs (164 atoms): 2,047 to 6,307 s each on 4 vCPUs (AMD EPYC, Intel Xeon).", "r²SCAN relaxation, 128 runs (164 atoms): 174 to 1,179 s each on 16 vCPUs (AMD EPYC, Intel Xeon).", "HSE06 single point, 4 runs (164 atoms): 700 to 747 s each on 16 vCPUs (AMD EPYC)."]}